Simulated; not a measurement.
{"formula": "SrCo3O6", "space_group": "C2/m", "property": "relaxed structure and formation energy", "method": {"name": "r²SCAN+U (U = 2.3 eV on Co)", "program": "dft", "known_error": "On oxides and halides with a U in our tests, it missed measured formation enthalpies by 0.03 eV per atom and volumes by 1% on average. Its competing phases and elements may have used one too. Put on one zero, their energies agreed within 0.13 meV per atom in nine of ten, but about one magnetic run in fifty ended in another state."}, "notes": ["A learned potential took the relaxation's first steps, and DFT finished it. No distortion of lower symmetry was looked for, except any that an order of spins or orbitals brings, so the crystal may be unstable against one.", "The hull is built from a list of measured and predicted phases of these elements, in the same method. Most of those were relaxed by a learned potential and then loosely by DFT, which in a few left the potential's cell as it was.", "The energies of the metals with a U, and of O₂, F₂ and Cl₂, each have a shift that is fitted to measured formation enthalpies.", "A label such as Co1 counts that element's sites, in the structure's order.", "The formation energy is relative to fcc Sr (ferromagnetic in r²SCAN, unlike the real metal; the moments lower that metal by about 8 meV per Sr atom), Co's fitted energy and O₂'s fitted energy.", "Our list of phases has no other structure of this formula, so none was compared.", "Its gap is called direct or indirect in the zone of the magnetic cell, which is twice as large as the crystal's primitive cell and folds its bands.", "In our tests on oxides, the gap in r²SCAN with a U missed measured ones by 0.5 eV on average, and was about as often too wide as too narrow.", "r²SCAN+U can choose the wrong magnetic order, or give one to a crystal that really has none."], "caution": "Some of these results are doubtful; see the notes after them.", "values": {"formation_energy_eV_per_atom": -1.619, "energy_above_hull_meV_per_atom": 0, "band_gap_eV": 1.65, "gap_is_direct": false, "least_direct_gap_eV": 1.71, "density_g_per_cm3": 5.03, "volume_Å3_per_atom": 11.9, "magnetic_order": "antiferromagnetic", "kind_of_order_is_decided_in_this_method": true, "net_moment_μB_per_formula_unit": 0.0, "dimensions_of_bonding": 3, "is_polar": false, "nearest_neighbours_Å": {"Co–O": 1.88, "Sr–O": 2.49}, "neighbours": {"Sr": "6 O (2 at 2.49 and 4 at 2.52 Å)", "Co1": "6 O at 1.88 Å [CoO₆ octahedron, angles 85 to 95°]", "Co2": "6 O (2 at 1.90 and 4 at 1.91 Å) [CoO₆ octahedron, angles 83 to 96°]", "O1": "3 Co (1 at 1.88 and 2 at 1.91 Å) and 1 Sr at 2.49 Å", "O2": "3 Co (1 at 1.88, 1 at 1.90 and 1 at 1.91 Å) and 1 Sr at 2.52 Å"}, "shortest_distances_of_other_pairs_Å": {"Co–Co": 2.8, "Sr–Co": 3.31}, "lowest_mixture_of_other_formulas": [{"formula": "Sr2Co5O10", "space_group": "P-1", "share_of_atoms": 0.85, "formation_energy_eV_per_atom": -1.7, "structure_is_by_analogy": true}, {"formula": "Co3O4", "space_group": "Fd-3m", "share_of_atoms": 0.117, "formation_energy_eV_per_atom": -1.309, "structure_is_from": "the Materials Project"}, {"formula": "O2", "share_of_atoms": 0.033}], "energy_above_that_mixture_meV_per_atom": -22}, "structure": {"cell": {"a": 4.88, "b": 8.425, "c": 5.983, "beta": 104.58}, "sites": [["Sr", "2a", 0, 0, 0], ["Co", "2d", 0, 0.5, 0.5], ["Co", "4h", 0, 0.1675, 0.5], ["O", "4i", 0.2223, 0, 0.6682], ["O", "8j", 0.2179, 0.3355, 0.6702]], "relaxed_in": "r²SCAN+U (U = 2.3 eV on Co)", "before_relaxation": {"source": "a calculated one, made by putting other elements into a structure from the Materials Project or the Crystallography Open Database and relaxing it with the learned potential PET-OMat", "space_group": "C2/m", "cell": {"a": 4.904, "b": 8.506, "c": 6.09, "beta": 105.47}, "sites": [["Sr", "2a", 0, 0, 0], ["Co", "2d", 0, 0.5, 0.5], ["Co", "4h", 0, 0.1676, 0.5], ["O", "4i", 0.2204, 0, 0.6671], ["O", "8j", 0.2232, 0.3341, 0.6681]]}}, "notes_on_the_results": {"notes": ["Through its 6 O, Sr shares edges with 6 Co, and corners with 6 Co. Through its 6 O, each Co shares edges with 2 Sr and 6 Co, and corners with 2 Sr.", "The relaxed crystal is itself among the listed phases, one built by analogy with a form of NaCo₃O₆.", "Occupations of the d shells' natural orbitals, out of 1 for each spin, with U = 2.3 eV on Co: Co1, majority 1.00 × 3, 0.56, 0.55 and minority 1.00, 0.99, 0.42, 0.40, 0.17; Co2, 0.99 × 2, 0.98, 0.34, 0.33 in both spins.", "The electrons with a U may settle in several states, and this is the lowest that a search found in this cell."]}, "run_times": {"relaxation_and_ground_state": ["r²SCAN+U single point, 25 runs: from 7 s (10 atoms, 84 k-points, light settings) to 66 s (10 atoms, 192 k-points, spin-polarised, light settings) on 4 vCPUs (AMD EPYC), summing to 9.7 min.", "r²SCAN+U single point, 10 runs (spin-polarised): from 13 s to 37 s (both of those: 10 atoms, 360 k-points) on 16 vCPUs (AMD EPYC), summing to 3.8 min.", "r²SCAN+U search for the lowest filling of the orbitals, 3 runs (spin-polarised, light settings): from 26 s (20 atoms, 12 k-points) to 7.4 min (10 atoms, 3×3×3 k-mesh) on 4 vCPUs (AMD EPYC), summing to 9.6 min.", "r²SCAN+U relaxation, 4 runs (10 atoms, spin-polarised): from 11 s (80 k-points, 6 steps) to 77 s (800 k-points, 9 steps) on 16 vCPUs (AMD EPYC), summing to 2.9 min.", "r²SCAN+U single point with band energies, 2 runs (20 atoms, 192 k-points, spin-polarised): 35 s (bands at 31 k-points) and 53 s (bands at 153 k-points) on 16 vCPUs (AMD EPYC).", "Together these used 3.5 vCPU-hours."]}}